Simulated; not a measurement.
{"formula": "Li2La2Ti3O10", "space_group": "I4/mmm", "property": "refractive index and optical absorption", "method": {"name": "r²SCAN by independent particles, moved to HSE06's gap, without excitons, local fields, phonons or spin–orbit coupling", "program": "dft", "known_error": "In our tests on 54 crystals with direct gaps over 1.2 eV, it missed the refractive index measured below the gap by 3% on average, while Abbe numbers were about a quarter too high, and absorption near the edge was often only half the measured."}, "notes": ["r²SCAN misplaces the f levels of La, so the transitions from or to them are unreliable.", "The onsets share the error of HSE06's gap. In our tests on 25 oxides of early transition metals to which it gave 2 to 4 eV, HSE06 missed the measured gap, mostly an edge of absorption, by 0.4 eV on average, and was usually too wide.", "The remaining notes are on the crystal's structure and ground state.", "The gap in r²SCAN is typically 20 to 30% too narrow, by our tests."], "values": {"refractive_index_at_long_wavelengths": 2.16, "electronic_permittivity": 4.68, "refractive_index_at_589_nm": 2.23, "refractive_index_at_589_nm_by_polarisation": {"across c": 2.22, "along c": 2.24}, "birefringence_at_long_wavelengths": 0.021, "birefringence_at_589_nm": 0.015, "abbe_number": 26, "onset_of_direct_absorption_at_1_per_μm_eV": 4.09, "onset_above_band_gap_eV": 0.46, "onset_of_direct_absorption_at_10_per_μm_eV": 4.74, "direct_absorption_at_589_nm_per_μm": 0, "efficiency_of_an_ideal_solar_cell_0.5_μm_thick_by_direct_absorption_percent": 0.1}, "structure": {"cell": {"a": 3.851, "c": 26.351}, "sites": [["Li", "4d", 0, 0.5, 0.25], ["La", "4e", 0, 0, 0.4183], ["Ti", "2a", 0, 0, 0], ["Ti", "4e", 0, 0, 0.1591], ["O", "4c", 0, 0.5, 0], ["O", "4e", 0, 0, 0.0731], ["O", "4e", 0, 0, 0.2261], ["O", "8g", 0, 0.5, 0.144]], "relaxed_in": "r²SCAN", "starting_structure": "a calculated one from the Materials Project"}, "ground_state": {"method": "r²SCAN", "program": "dft", "energy_above_hull_meV_per_atom": 15, "magnetic_order": "none"}, "notes_on_the_results": {"notes": ["Every transition is moved up by 1.09 eV, which makes the least direct gap 3.79 eV, as in HSE06. The band gap in HSE06 is 3.64 eV, and without phonons nothing is absorbed between the two.", "The transition across r²SCAN's least direct gap, at Γ, is weak: its Kane energy 2|p|²/m is 0.26 eV, as a mean over polarisations (0.39 across c and 0.00 along c). That is summed over the 3 transitions within about 0.03 eV of the lowest. The first transition at that point whose mean Kane energy is 1 eV or more lies 0.65 eV higher.", "Direct absorption that is under 1 per μm, but can still matter in a thick piece, begins at the least direct gap of 3.79 eV.", "Some polarisation reaches 1 per μm at 4.07 eV, and at 4.74 eV all of them do, a spread of 0.66 eV. By axis, it is first reached at 4.07 eV across c and 4.74 eV along c. In between, the strongest absorption falls back to 2.0 per μm, at 4.36 eV.", "Up to 11 eV, the mean ε₂, smoothed, has peaks of 6.7 at 6.5 eV, 5.6 at 7.6 eV and 6.1 at 9.7 eV."]}, "run_times": {"this_property": ["HSE06 single point with band energies (17 atoms, 49 k-points, bands at 5 k-points): 24 s on 16 vCPUs (AMD EPYC).", "r²SCAN single point with independent-particle optics, 2 runs (17 atoms, 100 k-points): 18 s (1 k-point for the optics, 65 empty bands) and 4.5 min (85 empty bands) on 4 vCPUs (AMD EPYC).", "Together these used 26 vCPU-minutes."]}}